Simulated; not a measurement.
{"formula": "Hf3Fe2Rh", "space_group": "P4/mmm", "property": "magnetic moments under pressure", "method": {"name": "r²SCAN, from cells of slightly less and more volume with the shape and atoms relaxed, at 0 K", "program": "dft", "known_error": "In our tests of r²SCAN on three strongly magnetic metals, the net moment's fall with pressure was within 12% of the measured one in two of them, but three times too small in YFe₂, and in 29 crystals whose d ln m/d ln V was 1 or more, another meta-GGA found no magnetic order in half, and typically differed by a factor of two in the rest."}, "notes": ["The values leave out spin–orbit coupling.", "The remaining notes are on the crystal's structure and ground state.", "r²SCAN puts the magnetic metals Cr, Fe and Co too low in energy beside many of their compounds, so one that has been made can seem unstable, most of all where that element is among its competing phases.", "r²SCAN can give a metal moments that are too large, or that the real one lacks, and can choose the wrong order."], "structure": {"cell": {"a": 3.175, "c": 9.603}, "sites": [["Hf", "1a", 0, 0, 0], ["Hf", "2g", 0, 0, 0.3234], ["Fe", "2h", 0.5, 0.5, 0.168], ["Rh", "1d", 0.5, 0.5, 0.5]], "relaxed_in": "r²SCAN", "starting_structure": "a calculated one from the Alexandria database"}, "values": {"log_moment_slope_with_log_volume": 2.76, "hydrostatic_bulk_modulus_GPa": 166}, "ground_state": {"method": "r²SCAN", "program": "dft", "energy_above_hull_meV_per_atom": 32, "magnetic_order": "ferromagnetic"}, "notes_on_the_results": {"notes": ["With 2% less and more volume (steps of 0.02 in ln V), and the shape and atoms relaxed, in the same magnetic order, the pressure changes by +3.47 and −3.17 GPa, which is a bulk modulus of 166 GPa. Each 1% of volume changes a by 0.32% and c by 0.35%.", "The integral of the spin density's size, which is 0.72 μB per atom, changes by −5.30% when squeezed and by +5.75% when stretched, so d ln m/d ln V is 2.76. The net moment changes by −0.019 and +0.028 μB per formula unit."]}, "run_times": {"this_property": ["r²SCAN relaxation in a fixed cell, 5 runs (6 atoms, 968 k-points, spin-polarised): from 14 s (1 step) to 23 s (3 steps) on 16 vCPUs (AMD EPYC), summing to 92 s."]}}